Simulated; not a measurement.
{"formula": "Fr4ZnSb2", "space_group": "R-3m", "property": "electric field gradients and quadrupole couplings", "method": {"name": "r²SCAN+rVV10", "program": "dft", "known_error": "In our tests on 74 crystals, 83 quadrupole couplings of various elements lay typically 10% from the measured ones, and within 25% four times in five, though small ones can be far off."}, "notes": ["The gradients are for atoms at rest. Vzz is the tensor's principal value of largest size. A coupling is the size of eQVzz/h, for the isotope's tabulated quadrupole moment Q (Stone, IAEA, INDC(NDS)-0833, 2021). A site's number counts its element's sites in the structure's order.", "Spin–orbit coupling is left out, which can move the gradients at and beside Sb. In our tests it moved some heavy elements' by next to nothing, and Bi's in Bi₂Se₃ by over half.", "We haven't compared a gradient at Fr1 and Fr2 with measurement, so the known error doesn't cover it.", "The remaining notes are on the crystal's structure and ground state.", "Nearly all the compounds of Fr from which the hull is built are copies of like elements' compounds, so a missing competing phase is likelier than usual.", "Without spin–orbit coupling, a narrow gap in r²SCAN+rVV10 of a compound of Sb, Te, Hg or Tl can be too wide as well as too narrow."], "structure": {"cell": {"a": 6.528, "c": 30.432}, "sites": [["Fr", "6c", 0, 0, 0.2082], ["Fr", "6c", 0, 0, 0.3693], ["Zn", "3a", 0, 0, 0], ["Sb", "6c", 0, 0, 0.0812]], "relaxed_in": "r²SCAN+rVV10", "starting_structure": "a guess, made by putting other elements into a structure that a learned potential had relaxed, and scaling its cell"}, "values": {"sites": {"Fr1": {"Vzz_1e21_V_per_m2": 3.12, "asymmetry": 0.0}, "Fr2": {"Vzz_1e21_V_per_m2": 18.1, "asymmetry": 0.0}, "Zn": {"Vzz_1e21_V_per_m2": -14.3, "asymmetry": 0.0, "isotope": "67Zn", "quadrupole_coupling_size_MHz": 42.2, "highest_NQR_line_MHz": 12.7}, "Sb": {"Vzz_1e21_V_per_m2": 10.0, "asymmetry": 0.0, "Vzz_axis": "along c (towards a neighbouring Zn)", "isotope": "121Sb", "quadrupole_coupling_size_MHz": 132, "highest_NQR_line_MHz": 39.5}}}, "ground_state": {"method": "r²SCAN+rVV10", "program": "dft", "energy_above_hull_meV_per_atom": 0, "magnetic_order": "none"}, "notes_on_the_results": {"notes": ["By Löwdin's projections, Sb's p orbital along the axis of Vzz holds 1.41 electrons, and the two across it 1.63 each on average. These counts move charge from anions to cations, so they compare only between sites with like neighbours, and to about 0.03 electron. In our tests such counts followed large changes of a gradient, but not always those of about 10%."]}, "run_times": {"this_property": ["r²SCAN+rVV10 single point with electric field gradients (7 atoms, 108 k-points): 64 s on 4 vCPUs (Intel Xeon).", "r²SCAN+rVV10 single point (7 atoms, 108 k-points): 83 s on 4 vCPUs (Intel Xeon).", "Together these used 9.8 vCPU-minutes."]}}